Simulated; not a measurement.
{"formula": "K2TlNbO4", "space_group": "Fmm2", "property": "band gap", "method": {"name": "HSE06, without phonons or spin–orbit coupling, but for the values that name the coupling", "program": "dft", "known_error": "In our tests on 25 oxides of early transition metals to which it gave 2 to 4 eV, HSE06 missed the measured gap, mostly an edge of absorption, by 0.4 eV on average, and was usually too wide."}, "notes": ["The change that spin–orbit coupling makes to the gap is from HSE06 made self-consistent with it.", "Coordinates of k are in the reciprocal axes of the conventional cell."], "structure": {"cell": {"a": 7.421, "b": 8.495, "c": 10.918}, "sites": [["K", "8b", 0.25, 0.25, 0], ["Tl", "4a", 0, 0, 0.2266], ["Nb", "4a", 0, 0, 0.7578], ["O", "8c", 0, 0.1772, 0.6604], ["O", "8d", 0.2064, 0, 0.8566]], "relaxed_in": "r²SCAN", "starting_structure": "a calculated one from the Alexandria database"}, "values": {"band_gap_eV": 3.94, "gap_type": "indirect", "valence_top_at": "zone-boundary point k = (1, 0, 0)", "conduction_bottom_at": "zone-boundary point k = (0, 0, 1)", "least_direct_gap_eV": 4.44, "least_direct_gap_at": "zone-boundary point k = (0.5, 0.5, 0.5)", "band_gap_with_spin_orbit_eV": 3.69, "least_direct_gap_with_spin_orbit_eV": 4.16}, "ground_state": {"method": "r²SCAN", "program": "dft", "energy_above_hull_meV_per_atom": 71, "band_gap_eV": 3.23, "band_gap_with_spin_orbit_eV": 2.98, "magnetic_order": "none"}, "run_times": {"this_property": ["HSE06 single point with band energies, 2 runs (8 atoms): 5 s (32 k-points, bands at 1 k-point) and 6 s (3×3×3 k-mesh, bands at 4 k-points) on 16 vCPUs (AMD EPYC).", "HSE06+SOC single point with band energies (8 atoms, 3×3×3 k-mesh, bands at 4 k-points): 33 s on 16 vCPUs (AMD EPYC).", "Together these used 12 vCPU-minutes."]}}